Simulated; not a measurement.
{"formula": "CuFe(NO)(CN)5", "space_group": "I4mm", "property": "refractive index and optical absorption", "method": {"name": "r²SCAN by independent particles, moved to HSE06's gap, without excitons, local fields, phonons or spin–orbit coupling", "program": "dft"}, "notes": ["The onsets share the error of HSE06's gap. In our tests on nine magnetic oxides of copper, HSE06's gap was always wider than the measured one, by 1.4 eV on average.", "The remaining notes are on the crystal's structure and ground state.", "r²SCAN can choose the wrong magnetic order, or give one to a crystal that really has none."], "caution": "Some of these results are doubtful; see the notes after them.", "structure": {"cell": {"a": 7.081, "c": 10.929}, "sites": [["Cu", "2a", 0, 0, 0], ["Fe", "2a", 0, 0, 0.481], ["C", "2a", 0, 0, 0.3044], ["C", "8c", 0.1908, 0.1908, 0.4711], ["O", "2a", 0, 0, 0.7342], ["N", "2a", 0, 0, 0.1986], ["N", "2a", 0, 0, 0.6311], ["N", "8c", 0.194, 0.194, 0.9748]], "relaxed_in": "r²SCAN", "starting_structure": "a calculated one from the Materials Project"}, "values": {"refractive_index_at_long_wavelengths": 1.63, "electronic_permittivity": 2.66, "refractive_index_at_589_nm": 1.66, "refractive_index_at_589_nm_by_polarisation": {"across c": 1.61, "along c": 1.77}, "birefringence_at_long_wavelengths": 0.139, "birefringence_at_589_nm": 0.163, "abbe_number": 27, "onset_of_direct_absorption_at_1_per_μm_eV": 4.26, "onset_above_band_gap_eV": 0.33, "onset_of_direct_absorption_at_10_per_μm_eV": 5.05, "direct_absorption_at_589_nm_per_μm": 0, "efficiency_of_an_ideal_solar_cell_0.5_μm_thick_by_direct_absorption_percent": 0.0}, "ground_state": {"method": "r²SCAN", "program": "dft", "energy_above_hull_meV_per_atom": 553, "magnetic_order": "antiferromagnetic"}, "notes_on_the_results": {"notes": ["The shift to HSE06's gap, of 2.03 eV, is probably set by d or f levels. It would then be false for the other transitions, and this spectrum far from the real one.", "Every transition is moved up by 2.03 eV, which makes the least direct gap 3.94 eV, as in HSE06. That is also its band gap, to within 0.02 eV.", "The transition across r²SCAN's least direct gap is forbidden or nearly so: its Kane energy 2|p|²/m is under 0.01 eV. The first transition at that point whose mean Kane energy is 1 eV or more lies 1.65 eV higher.", "Direct absorption that is under 1 per μm, but can still matter in a thick piece, begins at the least direct gap of 3.94 eV.", "Some polarisation reaches 1 per μm at 4.00 eV, but from 4.02 to 4.24 eV none does, and only at 4.26 eV do they all. By axis, it is first reached at 4.26 eV across c and 4.24 eV along c. In between, the strongest absorption falls back to 0.00 per μm, at 4.13 eV.", "Up to 11 eV, the mean ε₂, smoothed by 0.1 eV, has 6 peaks, of which the lowest in energy and the most prominent are 0.35 at 4.6 eV, 3.3 at 5.5 eV, 2.6 at 7.7 eV and 5.2 at 9.6 eV.", "The shift exceeds the gap that it corrects, so the strength of the absorption near the edge is uncertain. Where that absorption is strong, the index is uncertain too, even at long wavelengths. In a magnet one shift for all transitions is crude, and those within an ion's own shell, which colour many such crystals, are missing.", "The order of its spins splits polarisations that the given structure makes alike, so the spread of the onsets is unsure, and the birefringence may owe something to that order.", "A weaker band lies below the main absorption, and the onset at 1 per μm may be either's.", "If this gap lies between the filled and the empty d levels of Fe, HSE06 may overstate it, since in pyrite it sets such levels over 1 eV farther apart than GW does (Zhang and Jiang, 2021, Front. Chem. 9, 747972). The onsets would then be too high, and the index too low.", "The remaining notes are on the crystal's structure and ground state.", "The spins lie 7.1 Å or more apart and hardly couple, so they would be paramagnetic at all but the lowest temperatures.", "Without a U, the gap in r²SCAN of a compound with moments on an open d shell can be several times too narrow."], "on_the_method": {"known_error": "In our test on pyrite, in which so large a shift was set by d levels, this method put the edge of absorption over 1 eV too high."}}, "run_times": {"this_property": ["HSE06 single point with band energies (28 atoms, 15 k-points, bands at 5 k-points, spin-polarised): 2.5 min on 16 vCPUs (AMD EPYC).", "r²SCAN single point with independent-particle optics (28 atoms, 108 k-points, 207 bands, k·p interpolation between the k-points, spin-polarised): 3.6 min on 16 vCPUs (Intel Xeon).", "r²SCAN single point with independent-particle optics (28 atoms, 108 k-points, 1 k-point for the optics, 55 empty bands, spin-polarised): 2.7 min on 16 vCPUs (Intel Xeon).", "Together these used 2.4 vCPU-hours."]}}